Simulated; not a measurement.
{"formula": "CsBiCuBr6", "space_group": "P1", "property": "refractive index and optical absorption", "method": {"name": "r²SCAN+rVV10 by independent particles, moved to HSE06's gap, without excitons, local fields, phonons or spin–orbit coupling", "program": "dft", "known_error": "We have no test on magnets, and in our tests on 54 other crystals with direct gaps over 1.2 eV, it missed the refractive index measured below the gap by 3% on average."}, "notes": ["Spin–orbit coupling, which is left out, narrows the band gap by an estimated 0.07 eV, and may move the onsets by as much.", "The onsets share the error of HSE06's gap. In our tests on 44 magnetic insulators of 3d metals, HSE06 missed the measured gap, mostly an edge of absorption, by 0.7 eV on average, and was usually too wide.", "Coordinates of k are in the reciprocal axes of the conventional cell.", "The remaining notes are on the crystal's structure and ground state.", "r²SCAN binds monovalent Cu in halides too weakly against divalent Cu and the metal, by 0.3 to 0.5 eV for each Cu atom in our tests against measurement. So it makes the real CuCl, CuBr and CuI unstable, and halides with less Cu too stable.", "Without a U, the gap in r²SCAN+rVV10 of a compound with moments on an open d shell can be several times too narrow.", "r²SCAN+rVV10 can choose the wrong magnetic order, or give one to a crystal that really has none."], "caution": "Some of these results are doubtful; see the notes after them.", "structure": {"cell": {"a": 6.738, "b": 6.687, "c": 7.003, "alpha": 94.7, "beta": 102.35, "gamma": 101.23}, "sites": [["Cs", "1a", 0, 0, 0], ["Bi", "1a", 0.471, 0.5602, 0.5498], ["Cu", "1a", 0.8779, 0.2822, 0.4297], ["Br", "1a", 0.0754, 0.5663, 0.2961], ["Br", "1a", 0.2084, 0.1814, 0.5794], ["Br", "1a", 0.4267, 0.7668, 0.8832], ["Br", "1a", 0.5635, 0.3226, 0.2055], ["Br", "1a", 0.7109, 0.9182, 0.4358], ["Br", "1a", 0.8295, 0.4478, 0.7612]], "relaxed_in": "r²SCAN+rVV10", "starting_structure": "a calculated one from the Alexandria database"}, "values": {"refractive_index_at_long_wavelengths": 2.16, "electronic_permittivity": 4.68, "refractive_index_at_589_nm": 2.21, "refractive_index_at_589_nm_by_polarisation": {"at 45° from a": 2.15, "at 46° from b": 2.06, "at 46° from a": 2.54}, "birefringence_at_long_wavelengths": 0.329, "birefringence_at_589_nm": 0.48, "abbe_number": null, "onset_of_direct_absorption_at_1_per_μm_eV": 1.74, "onset_above_band_gap_eV": 0.16, "onset_of_direct_absorption_at_10_per_μm_eV": 2.0, "direct_absorption_at_589_nm_per_μm": 12, "efficiency_of_an_ideal_solar_cell_0.5_μm_thick_by_direct_absorption_percent": 24.8}, "ground_state": {"method": "r²SCAN+rVV10", "program": "dft", "energy_above_hull_meV_per_atom": 53, "magnetic_order": "ferromagnetic", "kind_of_order_is_decided_in_this_method": false}, "notes_on_the_results": {"notes": ["Every transition is moved up by 0.98 eV, which makes the least direct gap 1.74 eV, as in HSE06. The band gap in HSE06 is 1.58 eV, and without a phonon or the flip of a spin nothing is absorbed between the two.", "The transition across r²SCAN+rVV10's least direct gap, at a point near k = (−0.24, 0.52, 0.02), is weak: its Kane energy 2|p|²/m is 0.05 eV, as a mean over polarisations. The first transition at that point whose mean Kane energy is 1 eV or more lies 2.92 eV higher.", "The polarisations' onsets lie close together: their spread, from where one reaches 1 per μm to where all do, is 0.05 eV.", "Up to 9 eV, the mean ε₂, smoothed by 0.1 eV, has peaks of 2.4 at 2.1 eV, 1.2 at 3.5 eV, 6.2 at 5.3 eV and 2.6 at 7.6 eV.", "Light of 589 nm lies above the direct gap, so the index there is the real part of a complex one, which we haven't tested and which can change fast with the wavelength. The mean index doesn't rise from 656 nm to 486, where it is 2.46 and 2.17, so it has no Abbe number.", "Sunlight (AM1.5G) offers 26.2 mA/cm² above the band gap of 1.58 eV, of which a film 500 nm thick on a mirror, with no reflection at its front, absorbs 21.1 by direct transitions. With only the radiative loss of a perfect absorber with that gap, a film's efficiency would be 24.8%. That is as uncertain as the absorption near the edge.", "The shift exceeds the gap that it corrects, so the strength of the absorption near the edge is uncertain. Where that absorption is strong, the index is uncertain too, even at long wavelengths. In a magnet one shift for all transitions is crude, and those within an ion's own shell, which colour many such crystals, are missing. If p, d or f levels of Bi form a band edge, spin–orbit coupling mixes them, which can brighten a weak or forbidden transition, though not one that parity forbids.", "The remaining notes are on the crystal's structure and ground state.", "The crystal's relaxation moved far from the starting structure.", "The magnetic order is undecided, since the lowest states are too close to rank with confidence.", "The gap depends on the order: in r²SCAN+rVV10 and on the same k-points, another state, with opposed spins and no net moment, has a gap that is 0.07 eV wider."]}, "run_times": {"this_property": ["HSE06 single point with band energies (9 atoms, 3×3×3 k-mesh, bands at 9 k-points, spin-polarised): 53 s on 16 vCPUs (Intel Xeon).", "r²SCAN+rVV10 single point with independent-particle optics (9 atoms, 144 k-points, 95 bands, k·p interpolation between the k-points, spin-polarised): 99 s on 16 vCPUs (Intel Xeon).", "r²SCAN+rVV10 single point with independent-particle optics (9 atoms, 144 k-points, 1 k-point for the optics, 16 empty bands, spin-polarised): 71 s on 16 vCPUs (Intel Xeon).", "Together these used 59 vCPU-minutes."]}}